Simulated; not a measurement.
{"formula": "LaCoZn2Ga", "space_group": "P4/mmm", "property": "plasma frequency and Fermi velocity", "method": {"name": "r²SCAN", "program": "The DFT code and BoltzTraP2 26.3.1", "known_error": "In our tests on 28 metals, its plasma frequencies missed the measured ones by 13% in the median and were mostly too high, most of all in the magnets Fe and FeSn, at 1.7 and 2.6 times the measured."}, "notes": ["BoltzTraP2 interpolated the bands from 484 irreducible k-points. The sums over the Fermi surface are at 300 K, without spin–orbit coupling. The plasma frequency is Drude's, unscreened. All electrons are taken to have one mean free path λ, which isn't calculated. Correlations that make electrons heavier are left out.", "These are the figures of the magnetic order that is given, and can change much with that order.", "The remaining notes are on the crystal's structure and ground state.", "r²SCAN puts the magnetic metals Cr, Fe and Co too low in energy beside many of their compounds, so one that has been made can seem unstable, most of all where that element is among its competing phases.", "r²SCAN can give a metal moments that are too large, or that the real one lacks, and can choose the wrong order."], "structure": {"cell": {"a": 4.606, "c": 4.52}, "sites": [["La", "1a", 0, 0, 0], ["Co", "1d", 0.5, 0.5, 0.5], ["Zn", "2e", 0, 0.5, 0.5], ["Ga", "1c", 0.5, 0.5, 0]], "relaxed_in": "r²SCAN", "starting_structure": "a calculated one from the Alexandria database"}, "values": {"plasma_frequency_eV": 2.9, "rms_fermi_velocity_1e5_m_per_s": 4.48, "resistivity_times_mean_free_path_1e-16_ohm_m2": 27.7, "lowest_plasma_frequency_eV": 2.82, "highest_plasma_frequency_eV": 3.05, "resistivity_times_mean_free_path_along_best_axis_1e-16_ohm_m2": 25.7, "resistivity_times_mean_free_path_along_worst_axis_1e-16_ohm_m2": 28.9, "spin_polarisation_of_current_percent": -6}, "ground_state": {"method": "r²SCAN", "program": "dft", "energy_above_hull_meV_per_atom": 131, "magnetic_order": "ferromagnetic"}, "notes_on_the_results": {"notes": ["The plasma frequency is 2.82 eV in the ab plane and 3.05 along c, with a root mean square of 2.90.", "The resistivity times λ is 28.9 × 10⁻¹⁶ Ω m² in the ab plane and 25.7 along c, with a harmonic mean of 27.7.", "The mean plasma frequency is 1.98 eV for the majority spin and 2.12 eV for the minority spin, which add in squares. In these sums the two spins have 0.12 and 0.18 states per eV and atom, with root-mean-square velocities of 4.83 and 4.22 × 10⁵ m/s. With one relaxation time, the current's spin polarisation is 6%, in favour of the minority spin."]}, "run_times": {"this_property": ["r²SCAN single point with band energies (5 atoms, 896 k-points, bands at 80 k-points, spin-polarised): 24 s on 4 vCPUs (AMD EPYC).", "r²SCAN single point with band energies, 4 runs (5 atoms, 896 k-points, spin-polarised): from 14 s to 17 s (both of those: bands at 320 k-points) on 16 vCPUs (AMD EPYC), summing to 61 s.", "BoltzTraP2, band interpolation and Boltzmann transport, 3 runs (5 atoms, 6 bands): from 10 s (80 irreducible k-points) to 13 s (484 irreducible k-points) on 4 vCPUs (AMD EPYC), summing to 33 s.", "Together these used 20 vCPU-minutes."]}}